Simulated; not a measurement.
{"formula": "C18H4N2O4", "space_group": "P2_1/c", "property": "relaxed structure and formation energy", "method": {"name": "r²SCAN+rVV10", "program": "dft", "known_error": "On molecular and organic crystals with hydrogen in our tests, none with a Hubbard U, it put 14 formation energies 0.1 eV per atom below their measured enthalpies, and made volumes 5% too small, on average. Its competing phases and elements may have used any of our builds. Put on one zero, their energies agreed within 0.13 meV per atom in nine of ten, but about one magnetic run in fifty ended in another state."}, "notes": ["A learned potential took the relaxation's first steps, and DFT finished it. No distortion of lower symmetry was looked for, except any that an order of spins or orbitals brings, so the crystal may be unstable against one.", "The hull is built from a list of measured and predicted phases of these elements, in the same method. Most of those were relaxed by a learned potential and then loosely by DFT, which in a few left the potential's cell as it was.", "The cohesive energy is relative to free atoms, and not to free molecules.", "An organic compound can lie far above the hull and still keep, since its bonds change only over high barriers.", "The groups are judged by their atoms' distances, and leave out bonds to metals.", "A label such as C1 counts that element's sites, in the structure's order.", "The formation energy is relative to graphite, H₂ molecules, O₂ molecules and N₂ molecules.", "Our list of phases has no other structure of this formula, so none was compared."], "caution": "Some of these results are doubtful; see the notes after them.", "values": {"formation_energy_eV_per_atom": -0.044, "energy_above_hull_meV_per_atom": 354, "cohesive_energy_eV_per_atom": 6.08, "band_gap_eV": 1.41, "gap_is_direct": false, "least_direct_gap_eV": 1.43, "density_g_per_cm3": 1.61, "volume_Å3_per_atom": 11.48, "magnetic_order": "none", "covalent_groups_of_non_metals_per_formula_unit": {"C18H4N2O4": 1}, "dimensions_of_bonding": 0, "is_polar": false, "nearest_neighbours_Å": {"C–H": 1.08, "C–N": 1.16, "C–O": 1.21, "C–C": 1.39}, "neighbours": {"C1 and C4": "1 O at 1.21 to 1.22 Å and 2 C at 1.46 to 1.54 Å", "C2, C3, C5 and C8": "3 C at 1.39 to 1.47 Å", "C6 and C7": "1 H at 1.08 Å and 2 C at 1.39 Å (C–C–C 120°)", "C9": "1 N at 1.16 Å and 1 C at 1.42 Å (N–C–C 177°)", "H1 and H2": "1 C at 1.08 Å", "O1 and O2": "1 C at 1.21 to 1.22 Å", "N": "1 C at 1.16 Å"}, "lowest_mixture_of_other_formulas": [{"formula": "C", "share_of_atoms": 0.554}, {"formula": "C3H3O3N3", "space_group": "C2/c", "share_of_atoms": 0.214, "formation_energy_eV_per_atom": -0.711, "structure_is_from": "the Materials Project"}, {"formula": "NH4HCO3", "space_group": "Pccn", "share_of_atoms": 0.179, "formation_energy_eV_per_atom": -0.965, "structure_is_from": "the Materials Project"}, {"formula": "CO2", "space_group": "Pa-3", "share_of_atoms": 0.054, "formation_energy_eV_per_atom": -1.384, "structure_is_from": "the Materials Project"}], "energy_above_that_mixture_meV_per_atom": 354}, "structure": {"cell": {"a": 10.95, "b": 6.545, "c": 9.122, "beta": 100.56}, "sites": [["C", "4e", 0.0241, 0.1411, 0.1275], ["C", "4e", 0.0664, 0.0184, 0.5244], ["C", "4e", 0.1105, 0.2002, 0.5979], ["C", "4e", 0.1159, 0.6812, 0.419], ["C", "4e", 0.1543, 0.6268, 0.9979], ["C", "4e", 0.2373, 0.2347, 0.6442], ["C", "4e", 0.2805, 0.5943, 0.0457], ["C", "4e", 0.3224, 0.0863, 0.6194], ["C", "4e", 0.4522, 0.1122, 0.6702], ["H", "4e", 0.2684, 0.1235, 0.2003], ["H", "4e", 0.3449, 0.7111, 0.0248], ["O", "4e", 0.0583, 0.5247, 0.681], ["O", "4e", 0.1886, 0.5524, 0.393], ["N", "4e", 0.4416, 0.6252, 0.7893]], "relaxed_in": "r²SCAN+rVV10", "before_relaxation": {"source": "a measured one from the Crystallography Open Database", "space_group": "P2_1/c", "cell": {"a": 11.103, "b": 6.626, "c": 9.355, "beta": 101.37}, "sites": [["C", "4e", 0.025, 0.1464, 0.1287], ["C", "4e", 0.0665, 0.0173, 0.5245], ["C", "4e", 0.1105, 0.1965, 0.5983], ["C", "4e", 0.1137, 0.6851, 0.4179], ["C", "4e", 0.1524, 0.6255, 0.9976], ["C", "4e", 0.2366, 0.2288, 0.6449], ["C", "4e", 0.2779, 0.5939, 0.0454], ["C", "4e", 0.32, 0.0828, 0.6195], ["C", "4e", 0.4504, 0.1088, 0.6696], ["H", "4e", 0.2654, 0.1497, 0.1939], ["H", "4e", 0.3348, 0.6934, 0.0275], ["O", "4e", 0.0597, 0.5155, 0.6835], ["O", "4e", 0.1845, 0.5593, 0.3912], ["N", "4e", 0.4458, 0.623, 0.7911]]}}, "measured": ["Measured at 120 K: a = 11.103 Å, b = 6.626 Å, c = 9.355 Å and β = 101.37° (Chem.Commun., 2013; COD 7109311). The relaxed volume is 4.8% smaller. In the measured cell, the relaxed fractional coordinates put every atom but H within 0.07 Å of its measured place, and every H within 0.19 Å. A measured place of H is often rough, above all where it was found with X-rays, which hardly see H and put it too near the atom that it is bonded to."], "notes_on_the_results": {"notes": ["The strongest bonds, judged by their lengths, form separate C₁₈H₄O₄N₂ groups, and the shortest contact between those is H–N at 2.52 Å. Between atoms other than H it is C–O at 2.78 Å.", "No moments survive from a start with parallel spins.", "The band gap is indirect, from a point near k = (0, 0.33, 0) to the zone-boundary point k = (0.5, 0, 0). The least direct gap lies at the zone-boundary point k = (0.5, 0, 0). Here k is in the reciprocal axes of the conventional cell.", "In our tests on crystals of molecules, so narrow a gap in r²SCAN+rVV10 was typically 25 to 40% narrower than HSE06's, which may itself be too narrow."]}, "run_times": {"relaxation_and_ground_state": ["The learned potential PET-MAD, first guess at the structure, which DFT may not use (56 atoms): 27 s on 4 vCPUs (AMD EPYC).", "r²SCAN+rVV10 single point (56 atoms, 18 k-points, spin-polarised): 23 s on 16 vCPUs (Intel Xeon).", "r²SCAN+rVV10 relaxation, 2 runs (56 atoms): 27 s (60 k-points, 2 steps) and 35 s (18 k-points, 12 steps) on 16 vCPUs (Intel Xeon).", "r²SCAN+rVV10 single point with band energies, 3 runs (56 atoms, 18 k-points): from 9 s (bands at 20 k-points) to 22 s (bands at 45 k-points) on 16 vCPUs, summing to 43 s.", "Together these used 36 vCPU-minutes."]}}